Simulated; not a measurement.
{"formula": "Sr2SnO4", "space_group": "I4/mmm", "property": "core-level shift in X-ray photoemission", "of": {"line": "O 1s", "reference": "IrO₂, in space group 136"}, "method": {"name": "r²SCAN without spin–orbit coupling, with a core electron taken out of one atom in a supercell of 63 atoms, and the valence electrons relaxed (ΔSCF). Our own script subtracts the reference crystal's result", "program": "VASP 6.6.1, with our DFT code and pydefect 0.10.1 for a charged supercell's images", "known_error": "In our tests on 16 lines of oxides with a gap, 11 shifts were 0.4 to 1.5 eV above the measured ones, by 1.1 on average, and the others, which were Ti's and those of the narrow-gap Bi₂O₂Se, were up to 0.8 below them."}, "notes": ["The hole leaves the supercell charged. The screening part includes a correction of +0.59 eV for its periodic images, with the electrons' permittivity of 3.6 to 3.7 that our DFT code gives in r²SCAN.", "Counted from the valence band's top, as the known error's measurements of such crystals are too, a shift tells as much of that top as of the atom's charge. Counted from the Fermi level, as most spectra are, the line would lie higher by up to that top's real distance from the conduction band. The top is r²SCAN's, whose error differs between kinds of state, so a small shift between two crystals with unlike tops may be the functional's.", "The sites of O are numbered as the structure lists them, and a value without a site is the mean over its atoms.", "A positive shift is a higher binding energy than the reference's. The initial-state part is from the level's depth in the ground state, and the screening part is positive where the hole is screened less well than in the reference. Satellites, vibrations and surfaces are left out.", "The level's depth is from the crystal's own cell, and the screening part from two runs of the supercell with the same settings, with the hole and without. There the hole's atom is a species of its own, and the others may have softer PAW files.", "The reference was calculated at its measured structure.", "The remaining notes are on the crystal's structure and ground state.", "The gap in r²SCAN is typically 20 to 30% too narrow, by our tests."], "structure": {"cell": {"a": 4.057, "c": 12.622}, "sites": [["Sr", "4e", 0, 0, 0.3537], ["Sn", "2a", 0, 0, 0], ["O", "4c", 0, 0.5, 0], ["O", "4e", 0, 0, 0.1633]], "relaxed_in": "r²SCAN", "starting_structure": "a calculated one from the Materials Project"}, "values": {"binding_energy_from_the_valence_band_top_eV": 527.95, "binding_energy_shift_eV": -2.05, "initial_state_part_eV": -3.72, "screening_part_eV": 1.67, "binding_energy_from_the_valence_band_top_by_site_eV": {"O1": 528.34, "O2": 527.56}, "binding_energy_shift_by_site_eV": {"O1": -1.66, "O2": -2.44}, "initial_state_part_by_site_eV": {"O1": -3.49, "O2": -3.96}, "screening_part_by_site_eV": {"O1": 1.82, "O2": 1.52}, "counted_from": "the valence band's top", "reference_counted_from": "the Fermi level"}, "ground_state": {"method": "r²SCAN", "program": "our DFT code", "energy_above_hull_meV_per_atom": 6, "magnetic_order": "none"}, "notes_on_the_results": {"notes": ["The remaining notes are on the crystal's structure and ground state.", "The crystal lies 6 meV per atom above another structure of this formula, one from the Materials Project in space group P4_2/ncm."]}, "run_times": {"this_property": ["Our DFT code, r²SCAN DFPT permittivity and Born charges with their ground state (7 atoms, 100 k-points, further k-points of its own for the field's response): 6 s on 4 vCPUs (AMD EPYC).", "pydefect, image-charge correction: 1 s on 4 vCPUs (AMD EPYC).", "Its runs, timed or not, include those on its reference."]}}